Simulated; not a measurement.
{"formula": "MgBeS2", "space_group": "I-42d", "property": "point defect", "of": {"defect": "Mg vacancy"}, "method": {"name": "HSE06 supercell at one k-point, with the atoms held where r²SCAN left them after a search in PBEsol, and corrected for its size", "program": "VASP 6.6.1, with our DFT code for the band gap and the permittivities, and pydefect 0.10.1 for the correction", "known_error": "This sort of defect wasn't checked systematically, but donors' levels deeper than 0.1 eV were 0.3 eV from measured ones on average, and anion vacancies' 0.5 eV; it binds localised holes less deeply than our study in r²SCAN, by up to 2 eV in the widest gaps."}, "notes": ["Charges from +4 to −2 were calculated, in a supercell of 48 atoms whose images lie 9.9 Å apart. There, at one mean-value k-point, away from Γ, VASP relaxed 40 defect structures with PBEsol, and then, with r²SCAN, the best at each charge that the defect held. A relaxation stops, often at its first step in the second functional, once it is predicted to gain under 4 meV more in the first or 8 meV in the second, and that gain is counted. One that runs out of steps may have up to 50 meV left. The size correction (after Kumagai and Oba) uses a static permittivity of 7.1 to 7.4 by axis.", "Only the nearest neighbours are listed, so longer bonds may be left out.", "The remaining notes are on the crystal's structure and ground state.", "The gap in r²SCAN is typically 20 to 30% too narrow, by our tests."], "caution": "Some of these results are doubtful; see the notes after them.", "structure": {"cell": {"a": 5.361, "c": 10.105}, "sites": [["Mg", "4a", 0, 0, 0], ["Be", "4b", 0, 0, 0.5], ["S", "8d", 0.2986, 0.25, 0.125]], "relaxed_in": "r²SCAN", "starting_structure": "a calculated one from the Alexandria database"}, "values": {"host_band_gap_eV": 4.18, "stable_charges": null, "transition_levels": [{"charges": "+4/+2", "above_valence_band_eV": null, "below_conduction_band_eV": null}, {"charges": "+2/0", "above_valence_band_eV": 1.04, "below_conduction_band_eV": 3.14}, {"charges": "0/-2", "above_valence_band_eV": 1.75, "below_conduction_band_eV": 2.43}]}, "ground_state": {"method": "r²SCAN", "program": "our DFT code", "energy_above_hull_meV_per_atom": 63, "magnetic_order": "none"}, "notes_on_the_results": {"notes": ["VASP then ran HSE06 on seven of the defect's structures and on the perfect cell, with the atoms held. Those are the states that were stable in r²SCAN or might become so, and the hybrid hasn't tested any other charge. The valence-band top is the perfect cell's highest level, moved by r²SCAN's step from its k-point to the true top, and the gap of 4.2 eV is HSE06's by our DFT code.", "As the Fermi level rises through the gap, the defect's charge seems to go from +4 to +2, then 0, then −2. (+4/+2) isn't settled: at a charge of +3, no state was found that holds its electron, but with a calculated band mass of 0.41 free-electron masses that would be bound too tightly for a hydrogen-like model. Whatever that state's energy, the charges +4 and +2 cross 0.01 eV above the valence-band top and 4.17 eV below the conduction-band bottom. The charge of +2 may not be stable at all, since the state at a charge of +3 may lie lower. (+2/0) lies 1.04 eV above the valence-band top and 3.14 eV below the conduction-band bottom. It takes more than one electron at once (negative U), and there the charge +1 lies 0.25 eV higher. (0/−2) lies 1.75 eV above the valence-band top and 2.43 eV below the conduction-band bottom. It takes more than one electron at once (negative U), and there the charge −1 lies 0.17 eV higher.", "Counting from the valence-band top, the study from r²SCAN's energies, in the same gap, has (+2/0) at 1.02 eV; (0/−1) unsettled at 1.31 eV; (−1/−2) at 2.11 eV. That study's energy at a charge of −1 isn't plain r²SCAN's, whose self-interaction tends to spread a carrier. The trapped hole's energy is taken from its orbital, as calculated in the same structure without that carrier.", "At a charge of −2, its 4 nearest S (at first 2.44 Å away) move about 0.05 Å inwards. At a charge of 0, one S atom nearby moves 1.3 Å, and then has 1 S at 2.12 Å, 1 Be at 2.25 Å and 1 Mg at 2.50 Å, while one other S atom moves 0.6 Å. At a charge of +2, one S atom nearby moves 2.2 Å, into the empty site, and then has 2 S at 2.11 Å. At a charge of +4, one S atom nearby moves 1.9 Å towards the site, and then has 2 S at 2.03 to 2.10 Å, while one other S atom moves 1.8 Å towards the site, and 4 atoms have between them formed 3 S–S bonds of 2.03 to 2.10 Å.", "With self-interaction taken out, the study in r²SCAN traps a hole 2.11 eV from the valence-band top, at a charge of −1. Methods can differ by half an eV or more on such a carrier, even on one structure.", "At a charge of +4 and +2 at least one starting structure didn't settle, or rearranged the whole cell, and is left out. At a charge of 0 or above, the vacancy's holes can bond the anions around it in many ways. So further starting structures brought those anions together, or moved one towards the empty site. The most promising new structures, if any, were also relaxed in r²SCAN, and count where it finds them clearly lower. A still lower one isn't ruled out.", "HSE06 often makes so wide a gap too narrow, by a few tenths of an eV or, in the widest, by over 2 eV, so levels may lie further from one edge or both than is given, and one just inside the true gap may be missed."]}, "run_times": {"this_property": ["Our DFT code, r²SCAN single point (8 atoms, 75 k-points): 3 s on 4 vCPUs (Intel Xeon 6975P-C).", "Our DFT code, HSE06 single point (8 atoms, 32 k-points): 5 s on 16 vCPUs (AMD EPYC).", "Our DFT code, r²SCAN single point with band energies (8 atoms, 147 k-points, bands at 4 k-points): 3 s on 4 vCPUs (Intel Xeon 6975P-C).", "Our DFT code, r²SCAN DFPT Γ-point phonons, permittivity and Born charges with their ground state (8 atoms, 75 k-points, further k-points of its own for the field's response): 24 s on 4 vCPUs (AMD EPYC).", "pydefect, finite-size charge corrections, 52 runs: 1 to 3 s each on 4 vCPUs (AMD EPYC), summing to 1.8 min.", "Its runs, timed or not, include those on the perfect crystal, and the semilocal search for the defect's structures."]}}